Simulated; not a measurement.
{"formula": "NaTlAgCl3", "space_group": "P2_1/m", "property": "effective masses", "method": {"name": "r²SCAN+rVV10 without spin–orbit coupling or phonons, as the bare bands' conductivity masses, averaged over each edge's carriers at 300 K", "program": "The DFT code and BoltzTraP2 26.3.1", "known_error": "In our tests against HSE06 with spin–orbit coupling, r²SCAN's mean masses were 8% off for the electrons of 12 semiconductors and 13% off for the holes of nine, which were mostly too light."}, "notes": ["A carrier's mass is the harmonic mean over directions.", "The distance to the next band is the least at one k-point, among the states within 0.1 eV of the edge.", "Spin–orbit coupling on its heavy atoms can change the masses markedly.", "Coordinates of k are in the reciprocal axes of the conventional cell.", "The remaining notes are on the crystal's structure and ground state.", "r²SCAN+rVV10 puts Cu's and Ag's filled d levels too high, so such a compound's gap is typically 1 to 2 eV too narrow, and can close."], "values": {"electron_mass_mₑ": 0.8, "electron_masses_by_direction_mₑ": {"at 6° from c": 0.54, "along b": 0.66, "at 6° from the normal to the bc plane": 2.7}, "electron_density_of_states_mass_mₑ": 0.9, "effective_density_of_conduction_states_at_300_K_per_cm3": 2.1e+19, "conduction_bottom_at": "zone-boundary point k = (0.5, 0, −0.5)", "distance_to_the_next_conduction_band_eV": 1.4, "hole_mass_mₑ": 2.0, "hole_masses_by_direction_mₑ": {"along c": 1.1, "along b": 1.8, "normal to the bc plane": 49}, "hole_density_of_states_mass_mₑ": 3.4, "effective_density_of_valence_states_at_300_K_per_cm3": 1.6e+20, "valence_top_at": "zone-boundary point k = (0, 0, 0.5)", "distance_to_the_next_valence_band_eV": 0.08}, "structure": {"cell": {"a": 8.182, "b": 4.175, "c": 9.247, "beta": 103.58}, "sites": [["Na", "2e", 0.1609, 0.25, 0.1369], ["Tl", "2e", 0.7058, 0.25, 0.2333], ["Ag", "2e", 0.5808, 0.25, 0.5994], ["Cl", "2e", 0.0528, 0.25, 0.8358], ["Cl", "2e", 0.2541, 0.25, 0.4599], ["Cl", "2e", 0.6112, 0.25, 0.8792]], "relaxed_in": "r²SCAN+rVV10", "starting_structure": "a calculated one from the Alexandria database"}, "ground_state": {"method": "r²SCAN+rVV10", "program": "dft", "energy_above_hull_meV_per_atom": 50, "magnetic_order": "none"}, "notes_on_the_results": {"notes": ["The valence band comes within 0.02 eV of its top at the zone-boundary point k = (0.5, 0, −0.5) too."]}, "run_times": {"this_property": ["r²SCAN+rVV10 single point with band energies, 5 runs (12 atoms, 36 k-points): from 12 s (bands at 56 k-points) to 21 s (bands at 320 k-points) on 16 vCPUs (Intel Xeon), summing to 76 s.", "r²SCAN+rVV10 single point with band energies (12 atoms, 36 k-points, bands at 1 k-point): 14 s on 4 vCPUs (Intel Xeon).", "BoltzTraP2, band interpolation and Boltzmann transport (12 atoms, 5 bands, 570 irreducible k-points): 5 s on 4 vCPUs (AMD EPYC).", "Together these used 22 vCPU-minutes."]}}